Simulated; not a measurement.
{"formula": "Ti3NbO8", "space_group": "P2/m", "property": "magnetic ground state among collinear orders", "method": {"name": "r²SCAN+U (U = 1.4 eV on Ti)", "program": "dft", "known_error": "On oxides and halides with a U in our tests, it told rightly whether a magnet has a net moment or is an antiferromagnet in 158 of 184, missed measured ordered moments by 0.3 μB on average, and gave an order to 10 of 11 that really have none. Its competing phases and elements may have used one too. Put on one zero, their energies agreed within 0.13 meV per atom in nine of ten, but about one magnetic run in fifty ended in another state."}, "notes": ["The moments are spins alone, and a site's is that within a sphere whose radius is about 0.4 of its atom's shortest bond.", "A label such as Ti1 counts that element's sites, in the structure's order.", "The polarisation is averaged over about 0.1 eV."], "caution": "Some of these results are doubtful; see the notes after them.", "structure": {"cell": {"a": 4.66, "b": 2.983, "c": 9.328, "beta": 90.57}, "sites": [["Ti", "1a", 0, 0, 0], ["Ti", "2n", 0.496, 0.5, 0.759], ["Nb", "1c", 0, 0, 0.5], ["O", "2m", 0.2992, 0, 0.6553], ["O", "2m", 0.3103, 0, 0.1498], ["O", "2n", 0.1906, 0.5, 0.903], ["O", "2n", 0.2102, 0.5, 0.3974]], "relaxed_in": "r²SCAN+U (U = 1.4 eV on Ti)", "starting_structure": "a calculated one from the Materials Project"}, "values": {"magnetic_order": "ferromagnetic", "kind_of_order_is_decided_in_this_method": false, "net_moment_μB_per_formula_unit": 0.53, "magnetisation_T": 0.047, "site_moments_μB": {"Ti1": 0.09, "Ti2": 0.12, "Nb": 0.07}, "spin_polarisation_at_fermi_level_percent": 77, "list_of_orders": [{"order": "parallel spins", "energy_meV_per_magnetic_atom": 0}, {"order": "no moments", "energy_meV_per_magnetic_atom": 5.5}]}, "ground_state": {"method": "r²SCAN+U", "program": "dft", "energy_above_hull_meV_per_atom": 17}, "notes_on_the_results": {"notes": ["By their coarse meshes of k-points, the list's energies can be several meV off.", "Another structure of this formula, one from the Materials Project in space group C2/m, lies 10 meV per atom below the crystal.", "The magnetic order is undecided, since the lowest states are too close to rank with confidence. One of them has no moments, and the values are for another.", "This is the lowest state found from seven collinear starts. The list's distances and energies, per Ti or Nb atom, are from rougher runs with fewer k-points, on the structure relaxed from parallel spins. With the two compared states relaxed and with the full k-points, the best other state lies 3.8 meV per Ti or Nb atom higher.", "The ground state's Fermi level lies about 0.6 eV above a gap of about 2.1 eV, with 1 electron between them for every 12 atoms.", "The crystal comes out as a metal with its U, which suits insulators: a U favours moments, and an order of charges or orbitals that would open a gap can be missed."]}}